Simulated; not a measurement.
{"material": "A free film of monoclinic (P2₁/c) HfO2 with (-111) faces, 4 layers of cations thick, at its crystal's own lattice, bare", "series": ["A free film of monoclinic (P2₁/c) HfO2 with (-111) faces, at its crystal's own lattice, bare. What changes is the thickness.", "A free film of a compound in the phase monoclinic (P2₁/c) with (-111) faces, 4 layers of cations thick, at its crystal's own lattice, bare. What changes is the compound.", "A free film of HfO2 with faces that come from the fluorite cube's {111}, 4 layers of cations thick, at its crystal's own lattice, bare. What changes is the phase and its face."], "method": "Plane-wave PAW DFT in VASP 6.6.1, with static nuclei and a 600 eV cutoff, on a neutral periodic film of Hf16O32 with 14 Å of vacuum and a dipole correction. It was cut from the crystal's r²SCAN+rVV10 structure (indexed on a cell of 5.087, 5.183 and 5.249 Å at 90.0°, 99.3° and 90.0°), with a face of 6.693 × 7.262 Å at 63.7°. Energies are on a 1×2 k-mesh that is shifted off Γ. Levels are on a 2×2 one with Γ, which can miss a band's edge, and so are HSE06's energies, as differences from r²SCAN+rVV10's. One-shot HSE06 is HSE06's energy and levels on r²SCAN+rVV10's orbitals, without self-consistency. There is no vibrational energy, substrate or electrode. The learned potential PET-MAD, with an electrostatic term of ours, relaxed 255 arrangements of a face on 1 cut between the layers of cations, with the inside held, and then 10 whole films. It also relaxed 3 starts made from the forms that like films take at another thickness or strain, in a smaller cell or in a like compound. With steps from PET-MAD, r²SCAN+rVV10 relaxed 1 structure. No larger cell was searched, and no other phase unless this film or a like one fell into it. Every atom was free, with no symmetry. The other functionals' values are single points on that structure and on its crystal's. By our own marks, a film keeps its phase if at most a twentieth of its middle layers' bonds break, as few are new, and as vectors they lie within 0.42 Å of the crystal's on average. A bond that moves by over 1.2 Å counts as broken.", "known_errors": ["r²SCAN+rVV10's bare surface energies, as means over Wulff shapes, against 17 measured on oxides, nearly all by calorimetry on powders: 28% off on average (our mark is 25%), and 7 are too large in size; the changes between them are 79% off (mark 50%), and 37 of 49 go the right way. This missed our marks. The measurements disagree too: monoclinic ZrO2 has 3.45 J/m² by its heat of solution (Radha et al., 2009), and 1.93 by that of adsorbing water (Drazin and Castro, 2015).", "r²SCAN+rVV10's shifts of the outer atoms, against 18 from diffraction on TiO2, Al2O3, MgO and ZnO: 64% off on average (our mark is 40%), and 12 are too large in size; 16 of 18 have the right sign. This missed our marks.", "The crystals' ionisation energies in HSE06, one-shot or self-consistent, against 9 from photoemission on oxides and GaN: 7% off on average (our mark is 10%), and 3 are too large in size; the changes between them are 71% off (mark 50%), and 24 of 27 go the right way. This missed our marks.", "A search with twice the effort, from another seed, found a lower form, by over 0.02 J/m², in 0 of 40 bare films that keep their phase. The largest gain was 0.00 J/m², or 0% of their mean surface energy.", "The records give the forms so found, but a film with no such start may have missed as much.", "In PBEsol, Quantum ESPRESSO's energies for each area differ from VASP's by 1.1% on average, in 82 of our bare films.", "On average over the 348 of our bare HfO2 films that had both, one-shot HSE06 differs from self-consistent HSE06 by 0.3% in the energy for each area, +0.05 eV (+0.6%) in the ionisation energy and +0.13 eV (+2.5%) in the gap.", "Another code, our DFT code, with its own PAW files, puts the polar, antipolar and tetragonal crystals' r²SCAN+rVV10 energies over the monoclinic's within 2.1 meV per cation of VASP's, and within 3.5%."], "thickness_at_the_crystal's_density_nm": 1.25, "r²SCAN+rVV10_phase": "Of the 78 bonds that its middle has as cut, it has broken 0, and it has made 0 new. As vectors they lie 0.08 Å from the crystal's. The coordination there is 6.8. So it keeps its phase.", "energies": {"about": "The film's energy over that of its crystal, for the area of its two faces, so it's their mean.", "surface_energy_J_per_m2": {"r²SCAN+rVV10": 1.502, "r²SCAN": 1.261, "PBEsol": 1.177, "LDA": 1.396, "one-shot HSE06": 1.129, "HSE06": 1.125, "spread_as_percent_of_the_main_value": 25}, "the_compound's_usual_phase": "monoclinic (P2₁/c)", "the_film's_energy_over_that_phase's_crystal_meV_per_cation": {"r²SCAN+rVV10": 510.5, "r²SCAN": 428.5, "PBEsol": 400.1, "LDA": 474.3, "one-shot HSE06": 383.6, "HSE06": 382.2}}, "r²SCAN+rVV10_stress": {"about": "The film's stress beyond its crystal's, as the mean of its two faces. It's positive where a face would shrink, and x is along the cell's first axis.", "surface_stress_N_per_m": {"xx": 3.92, "yy": 2.43, "xy": 0.1}}, "levels_eV": {"the_top's_vacuum_over_the_bottom's": {"r²SCAN+rVV10": 0.0, "r²SCAN": 0.0, "PBEsol": 0.0, "LDA": 0.0, "HSE06": 0.0}, "about_the_edges": "Against the vacuum beside each face. The film's own edges are its last filled and first empty levels, wherever in the film they lie. The crystal's edges are those of the bulk, placed by the mean potential at the middle layers' cations, so they leave out surface states and confinement.", "the_film's_own_edges": {"r²SCAN+rVV10": {"top": {"ionisation_energy": 6.84, "electron_affinity": 2.56}, "bottom": {"ionisation_energy": 6.84, "electron_affinity": 2.56}, "gap": 4.28}, "one-shot HSE06": {"top": {"ionisation_energy": 7.59, "electron_affinity": 2.09}, "bottom": {"ionisation_energy": 7.6, "electron_affinity": 2.1}, "gap": 5.5}, "HSE06": {"top": {"ionisation_energy": 7.54, "electron_affinity": 2.15}, "bottom": {"ionisation_energy": 7.54, "electron_affinity": 2.16}, "gap": 5.38}}, "the_crystal's_edges": {"r²SCAN+rVV10": {"top": {"ionisation_energy": 7.27, "electron_affinity": 2.72}, "bottom": {"ionisation_energy": 7.28, "electron_affinity": 2.72}, "gap": 4.56}, "one-shot HSE06": {"top": {"ionisation_energy": 8.01, "electron_affinity": 2.26}, "bottom": {"ionisation_energy": 8.01, "electron_affinity": 2.26}, "gap": 5.75}, "HSE06": {"top": {"ionisation_energy": 7.97, "electron_affinity": 2.32}, "bottom": {"ionisation_energy": 7.97, "electron_affinity": 2.32}, "gap": 5.65}}}, "r²SCAN+rVV10_structure": {"about": "Coordinations are Hoppe's effective ones, with their weighted bond lengths. An anion's charge is Bader's, with its hydrogens'. A face's anions are those down to 1.2 Å under its outer layer of cations.", "space_group_within_0.05_A": "P-1", "its_cut_leaves_two_like_faces": true, "the_crystal": {"coordination": 6.8, "bond_A": 2.125, "bader_charge_e": 2.65, "anions": ["4 O on 3 cations at 2.08 Å, -1.30 e", "4 O on 4 cations at 2.19 Å, -1.35 e"]}, "layers_of_cations_from_the_top": {"coordination": [5.8, 6.8, 6.8, 5.8], "bond_A": [2.106, 2.124, 2.124, 2.106], "bader_charge_e": [2.62, 2.66, 2.66, 2.62]}, "spacings_between_them_A": [3.153, 3.142, 3.153], "their_changes_from_the_crystal's_percent": [0.6, 0.2, 0.6], "each_face's_anions_and_any_foreign_ones_inside": {"top": ["1 O on 2 cations at 1.97 Å, -1.21 e", "4 O on 3 cations at 2.13 Å, -1.33 e", "2 O on 4 cations at 2.18 Å, -1.36 e"], "bottom": ["1 O on 2 cations at 1.97 Å, -1.21 e", "4 O on 3 cations at 2.13 Å, -1.33 e", "2 O on 4 cations at 2.18 Å, -1.36 e"]}, "cell_A": [[6.693, 0.0, 0.0], [3.221, 6.509, 0.0], [0.0, 0.0, 25.9]], "fractional_positions": {"O": "0.0852 0.5796 0.7301; 0.4648 0.7094 0.7130; 0.9985 0.2225 0.7085; 0.6990 0.8879 0.6941; 0.4319 0.2515 0.6853; 0.1077 0.8952 0.6549; 0.6614 0.4213 0.6469; 0.0160 0.5480 0.6339; 0.4020 0.9646 0.6094; 0.7618 0.0747 0.5947; 0.3163 0.6002 0.5860; 0.0021 0.2464 0.5681; 0.7247 0.6253 0.5526; 0.4094 0.2695 0.5355; 0.9651 0.7972 0.5270; 0.3295 0.9144 0.5132; 0.7028 0.3277 0.4868; 0.0673 0.4448 0.4730; 0.6230 0.9726 0.4645; 0.3077 0.6168 0.4474; 0.0302 0.9957 0.4319; 0.7160 0.6419 0.4140; 0.2705 0.1674 0.4053; 0.6303 0.2775 0.3905; 0.0165 0.6939 0.3661; 0.3708 0.8208 0.3531; 0.9247 0.3468 0.3451; 0.6005 0.9905 0.3147; 0.3334 0.3541 0.3058; 0.0338 0.0195 0.2915; 0.5675 0.5326 0.2870; 0.9470 0.6625 0.2699", "Hf": "0.8307 0.5641 0.6957; 0.3445 0.0079 0.6852; 0.2934 0.5671 0.6749; 0.7839 0.1165 0.6739; 0.1266 0.9327 0.5735; 0.6434 0.3895 0.5651; 0.0807 0.4866 0.5574; 0.6055 0.9350 0.5466; 0.4269 0.3071 0.4534; 0.9517 0.7555 0.4426; 0.3888 0.8526 0.4349; 0.9057 0.3094 0.4264; 0.2484 0.1256 0.3261; 0.7389 0.6750 0.3251; 0.6879 0.2341 0.3148; 0.2017 0.6779 0.3043"}}, "run_times": ["a crystal's r²SCAN+rVV10 relaxation in VASP, with steps from PET-MAD (12 atoms): 473 s on 16 vCPUs (AMD EPYC).", "a search of the faces with the learned potential PET-MAD, 2 runs (48 atoms): 139 to 289 s each on 16 vCPUs (AMD EPYC, Intel Xeon).", "a film's r²SCAN+rVV10 relaxation in VASP, with steps from PET-MAD (48 atoms): 604 s on 16 vCPUs (AMD EPYC).", "relaxations with the learned potential PET-MAD (48 atoms): 44 s on 8 vCPUs (AMD EPYC).", "a film's single points in VASP, in r²SCAN+rVV10, r²SCAN, PBEsol and the LDA, with Bader's charges by critic2 (48 atoms): 565 s on 16 vCPUs (Intel Xeon).", "a film's one-shot HSE06 single point in VASP, after one in r²SCAN+rVV10 (48 atoms): 876 s on 16 vCPUs (AMD EPYC).", "a film's HSE06 single point in VASP, after one in r²SCAN+rVV10 (48 atoms): 4,257 s on 32 vCPUs (Intel Xeon).", "a crystal's single points in VASP, in r²SCAN+rVV10, r²SCAN, PBEsol and the LDA, with Bader's charges by critic2 (12 atoms): 213 s on 8 vCPUs (AMD EPYC).", "a crystal's one-shot HSE06 single point in VASP, after one in r²SCAN+rVV10, 2 runs (12 atoms): 135 to 283 s each on 8 vCPUs (AMD EPYC).", "a crystal's HSE06 single point in VASP, after one in r²SCAN+rVV10, 2 runs (12 atoms): 583 to 653 s each on 32 vCPUs (AMD EPYC, Intel Xeon).", "a crystal's single points in VASP, in r²SCAN+rVV10, r²SCAN, PBEsol and the LDA, with Bader's charges by critic2 (12 atoms): 176 s on 16 vCPUs (AMD EPYC)."]}